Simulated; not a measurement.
{"formula": "Ba7SrTi8O24", "space_group": "I4mm", "property": "surface energy and band edges", "of": {"face": "(1 0 3)", "terminations": ["half a plane of Ba, with 4 O at 0.49 Å, 2 Ti at 0.62 Å, 2 O at 0.99 Å and BaSr at 1.15 Å beneath it as cut", "half a plane of Ba, with 2 O at 0.11 Å, 2 Ti at 0.53 Å, 4 O at 0.66 Å and 2 Ba at 1.14 Å beneath it as cut"]}, "method": {"name": "r²SCAN on a slab", "program": "dft"}, "notes": ["The cut leaves half of one plane on each side, and a face that ends in a whole plane can have very different values.", "The slab's two sides differ, so its energy and stress are their means, and any pair of numbers is in the order of the terminations.", "The slab is bare and stoichiometric. A learned potential (PET-OMat) chose its cut.", "The remaining notes are on the crystal's structure and ground state.", "The gap in r²SCAN is typically 20 to 30% too narrow, by our tests."], "caution": "Some of these results are doubtful; see the notes after them.", "values": {"mean_surface_energy_J_per_m2": null, "ionisation_energy_eV": null, "electron_affinity_eV": null}, "structure": {"cell": {"a": 7.928, "c": 16.353}, "sites": [["Ba", "2a", 0, 0, 0], ["Ba", "2a", 0, 0, 0.2486], ["Ba", "2a", 0, 0, 0.4981], ["Ba", "4b", 0, 0.5, 0.2488], ["Ba", "4b", 0, 0.5, 0.499], ["Sr", "2a", 0, 0, 0.7528], ["Ti", "8c", 0.2482, 0.2482, 0.6292], ["Ti", "8c", 0.2489, 0.2489, 0.8774], ["O", "8c", 0.2455, 0.2455, 0.7406], ["O", "8c", 0.2494, 0.2494, 0.9894], ["O", "8d", 0.2466, 0, 0.8671], ["O", "8d", 0.2481, 0, 0.6189], ["O", "8d", 0.251, 0, 0.1201], ["O", "8d", 0.2511, 0, 0.3679]], "relaxed_in": "r²SCAN", "starting_structure": "an ordered model of a disordered alloy, made by putting other elements into a structure from the Materials Project or the Crystallography Open Database and relaxing it with the learned potential PET-OMat", "slab": {"atoms": 200, "thickness_A": 22.5, "surface_cell": {"a": 7.93, "b": 14.97, "gamma": 105.4}}}, "ground_state": {"method": "r²SCAN", "program": "dft", "energy_above_hull_meV_per_atom": 4, "magnetic_order": "none"}, "notes_on_the_results": {"notes": ["As cut, the slab has an electric field inside, from a polar cut or from charge that passes between its sides, and it wasn't relaxed. Another termination of this face needn't have one. Such a field tilts a slab's levels, and makes its energy depend on its thickness. So its figures are unreliable, and none is given as a value.", "The cut breaks 23.6 Ba–O (2.77 to 2.95 Å), 8.7 Ti–O (1.83 to 2.29 Å) and 4.4 Sr–O (2.76 to 2.94 Å) bonds per nm², for the two new faces together."], "on_the_method": {"known_error": "None applies, since it gives no value."}}, "run_times": {"this_property": ["The learned potential PET-OMat, first guess at the structure, which DFT may not use (40 atoms): 13 s on 4 vCPUs (AMD EPYC).", "The learned potential PET-OMat, screening and relaxations of candidate slabs, 7 runs: from 84 s (at most 128 atoms, 1 face) to 10 min (at most 200 atoms, 6 faces) on 16 vCPUs, summing to 26 min.", "r²SCAN single point, 29 runs: from 27 s (40 atoms, 42 k-points) to 6.4 min (120 atoms, 49 k-points, cell with vacuum) on 16 vCPUs (AMD EPYC), summing to 80 min.", "r²SCAN single point, 4 runs (cell with vacuum): from 11 min (240 atoms, 24 k-points) to 13 min (200 atoms, 28 k-points) on 32 vCPUs (AMD EPYC), summing to 48 min.", "r²SCAN single point, 4 runs (40 atoms): from 38 s (3×3×3 k-mesh) to 72 s (36 k-points) on 4 vCPUs, summing to 3.9 min.", "r²SCAN relaxation in a fixed cell, 6 runs (cell with vacuum): from 72 s (80 atoms, 4 k-points, 9 steps) to 4.0 min (200 atoms, 3 k-points, 9 steps) on 16 vCPUs (AMD EPYC), summing to 14 min.", "r²SCAN single point with band energies, 3 runs (bands at 14 k-points, cell with vacuum): from 3.0 min (120 atoms, 9 k-points) to 9.0 min (200 atoms, 6 k-points) on 16 vCPUs (AMD EPYC), summing to 20 min.", "r²SCAN single point with band energies (40 atoms, 16 k-points, bands at 1 k-point): 14 s on 4 vCPUs (AMD EPYC).", "HSE06 single point with band energies (40 atoms, 16 k-points, bands at 3 k-points): 88 s on 16 vCPUs (AMD EPYC).", "HSE06 single point, 3 runs (cell with vacuum): from 31 min to 63 min (both of those: 120 atoms, 2 k-points) on 32 vCPUs, summing to 2.1 h.", "Together these used 132 vCPU-hours.", "These runs were for 10 cuts of its faces together."]}}